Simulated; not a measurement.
{"formula": "La2InSbO7", "space_group": "Imma", "property": "quasiparticle band gap", "method": {"name": "G₀W₀ from r²SCAN, without phonons or spin–orbit coupling, but for the values that name the coupling", "program": "dft", "known_error": "In our tests on 25 oxides such as SnO₂, CaO and LaAlO₃, G₀W₀ from r²SCAN missed 12 measured band gaps by 0.4 eV on average, either way, and lay 0.3 above 13 edges of absorption."}, "notes": ["For the gap with spin–orbit coupling, each band edge is moved as the coupling moves it in r²SCAN.", "Excitons absorb light below this gap: by some tens of meV in a covalent semiconductor, by up to several tenths of an eV in an oxide, and by 1 to 4 eV where molecular ions or separate groups, such as NO₂⁻ or VO₄³⁻, hold them.", "The DFT code gives the quasiparticle levels, and our own scripts extrapolate them in plane waves and k-points and interpolate them onto a denser mesh of k-points."], "structure": {"cell": {"a": 7.546, "b": 7.673, "c": 10.758}, "sites": [["La", "4a", 0, 0, 0], ["La", "4c", 0.25, 0.25, 0.25], ["In", "4d", 0.25, 0.25, 0.75], ["Sb", "4b", 0, 0, 0.5], ["O", "4e", 0, 0.25, 0.1271], ["O", "4e", 0, 0.25, 0.4366], ["O", "4e", 0, 0.25, 0.8459], ["O", "16j", 0.1932, 0.0311, 0.6232]], "relaxed_in": "r²SCAN", "starting_structure": "a guess, made by putting other elements into another crystal's structure, and relaxing or resizing it with learned potentials"}, "values": {"band_gap_eV": 4.32, "gap_type": "direct", "valence_top_at": "Γ", "conduction_bottom_at": "Γ", "least_direct_gap_eV": 4.32, "numerical_error_eV": 0.07, "quasiparticle_weight_at_valence_top": 0.77, "quasiparticle_weight_at_conduction_bottom": 0.82, "gap_between_the_same_states_in_r²SCAN_eV": 2.94, "gap_between_the_same_states_with_bare_exchange_eV": 11.7, "band_gap_with_spin_orbit_eV": 4.33, "least_direct_gap_with_spin_orbit_eV": 4.33}, "ground_state": {"method": "r²SCAN", "program": "dft", "energy_above_hull_meV_per_atom": 0, "band_gap_eV": 2.94, "band_gap_with_spin_orbit_eV": 2.94, "magnetic_order": "none"}, "notes_on_the_results": {"notes": ["On 16 k-points, with the screening and the empty bands cut off at 100 eV, G₀W₀'s gap is an unconverged 4.06 eV. Extrapolating the mesh, from 8 and 16 points, changes that by −0.01 eV. Extrapolating the basis, by runs with harder PAW files and cutoffs of up to 260 eV on a coarser mesh, and by a remainder that is fitted to higher cutoffs in small cells, changes it by +0.27 eV. The numerical error is about ±0.07 eV, mostly from the basis.", "Spin–orbit coupling changes r²SCAN's gap by under 0.02 eV."]}, "run_times": {"this_property": ["G₀W₀@r²SCAN quasiparticle energies with their ground state, 4 runs (22 atoms): from 15 s (1 k-point, 799 bands, 100 eV screening cutoff) to 79 s (2×2×2 k-mesh, 799 bands, 100 eV screening cutoff) on 4 vCPUs (Intel Xeon), summing to 3.0 min.", "G₀W₀@r²SCAN quasiparticle energies with their ground state, 2 runs (22 atoms): 47 s (1 k-point, 3,071 bands, 260 eV screening cutoff) and 51 s (16 k-points, 799 bands, 100 eV screening cutoff) on 16 vCPUs.", "r²SCAN single point with band energies (22 atoms, 3×3×3 k-mesh, bands at 1 k-point): 11 s on 4 vCPUs (Intel Xeon).", "r²SCAN+SOC single point with band energies (22 atoms, 3×3×3 k-mesh, with a search for the band edges over many further k-points): 30 s on 16 vCPUs (Intel Xeon).", "Together these used 47 vCPU-minutes."]}}